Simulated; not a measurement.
{"formula": "CaZn3(CO3)4", "space_group": "R32", "property": "elastic stiffness", "method": {"name": "r²SCAN, from the stresses under strains of about 1% with the atoms relaxed, at 0 K", "program": "dft", "known_error": "In our tests of r²SCAN on semiconductors and insulators without moments, the bulk modulus was typically 6% from the measured one (167 crystals), and the shear modulus 4%, mostly too high (57)."}, "notes": ["The constants are the independent ones, in Voigt's notation, with x along a and y in the plane of a and b.", "The first three moduli are a polycrystal's, as Hill's means of Reuss's and Voigt's bounds, and they give the sound speeds and the Debye temperature. The hydrostatic bulk modulus is a single crystal's, in the limit of zero pressure. The minimum conductivity is Cahill's estimate of what vibrations alone would carry in the same solid fully disordered, at high temperature, and isn't the crystal's.", "An elastically stable crystal can still have unstable vibrations.", "The remaining notes are on the crystal's structure and ground state.", "The gap in r²SCAN is typically 20 to 30% too narrow, by our tests."], "structure": {"cell": {"a": 9.53, "c": 7.807}, "sites": [["Ca", "3a", 0, 0, 0], ["Zn", "9d", 0.5379, 0, 0], ["C", "3b", 0, 0, 0.5], ["C", "9e", 0.4581, 0, 0.5], ["O", "9e", 0.5932, 0, 0.5], ["O", "9e", 0.8651, 0, 0.5], ["O", "18f", 0.0076, 0.2054, 0.1807]], "relaxed_in": "r²SCAN", "starting_structure": "a calculated one from the Alexandria database"}, "values": {"bulk_modulus_GPa": 122, "shear_modulus_GPa": 34.5, "young_modulus_GPa": 94.7, "poisson_ratio": 0.37, "elastically_stable": true, "elastic_constants_GPa": {"C11": 217, "C12": 137, "C13": 76.7, "C33": 142, "C44": 27.6, "C14": 12.1}, "density_g_per_cm3": 3.86, "hydrostatic_bulk_modulus_GPa": 116, "bulk_modulus_bounds_GPa": [116, 128], "shear_modulus_bounds_GPa": [31.0, 38.1], "universal_anisotropy_index": 1.3, "bulk_over_shear_modulus": 3.54, "young_moduli_along_x_y_z_GPa": [111, 111, 109], "linear_compressibilities_along_x_y_z_per_TPa": [1.7, 1.7, 5.19], "longitudinal_sound_speed_km_per_s": 6.6, "transverse_sound_speed_km_per_s": 2.99, "mean_sound_speed_km_per_s": 3.37, "debye_temperature_K": 462, "minimum_lattice_thermal_conductivity_W_per_m_K": 1.5}, "ground_state": {"method": "r²SCAN", "program": "dft", "energy_above_hull_meV_per_atom": 16, "magnetic_order": "none"}, "run_times": {"this_property": ["r²SCAN relaxation in a fixed cell for the elastic constants, 5 runs (20 atoms, 100 k-points): from 12 s (4 steps) to 44 s (6 steps) on 16 vCPUs, summing to 2.2 min."]}}